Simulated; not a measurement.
{"formula": "TlAgV2O6", "space_group": "C2/c", "property": "relaxed structure and formation energy", "method": {"name": "r²SCAN", "program": "our DFT code", "known_error": "On oxides and halides in our tests, it missed measured formation enthalpies by 0.07 eV per atom and volumes by 1% on average. Its competing phases and elements may have used any of our builds. Put on one zero, their energies agreed within 0.13 meV per atom in nine of ten, but about one magnetic run in fifty ended in another state."}, "notes": ["A learned potential took the relaxation's first steps, and DFT finished it. No distortion of lower symmetry was looked for, except any that an order of spins or orbitals brings, so the crystal may be unstable against one.", "The values with spin–orbit coupling rest on a further run, with no atom moved. All the others leave it out. In our tests on six compounds, our DFT code and VASP differed by 0.01 eV per atom on average in the coupling's effect on the formation energy.", "The hull is built from a list of measured and predicted phases of these elements, in the same method. Most of those were relaxed by a learned potential and then loosely by DFT, which in a few left the potential's cell as it was.", "In our tests the cohesive energies of 22 transition metals missed by 0.4 eV per atom on average, and a compound carries its elements' errors in proportion.", "Without spin–orbit coupling, which lowers free atoms of Tl, Pb, Bi and Po, the cohesive energy is too high.", "A label such as O1 counts that element's sites, in the structure's order.", "The formation energy is relative to hcp Tl, fcc Ag, bcc V and O₂ molecules.", "Our list of phases has no other structure of this formula, so none was compared.", "r²SCAN puts Cu's and Ag's filled d levels too high, so such a compound's gap is typically 0.8 to 1.5 eV too narrow, and can close."], "structure": {"cell": {"a": 10.743, "b": 10.184, "c": 5.839, "beta": 103.48}, "sites": [["Tl", "4e", 0, 0.2142, 0.25], ["Ag", "4e", 0, 0.6063, 0.25], ["V", "8f", 0.2139, 0.0822, 0.7834], ["O", "8f", 0.127, 0.4234, 0.1501], ["O", "8f", 0.1553, 0.0115, 0.0198], ["O", "8f", 0.1628, 0.2339, 0.7308]], "relaxed_in": "r²SCAN", "before_relaxation": {"source": "a measured one from the Crystallography Open Database", "space_group": "C2/c", "cell": {"a": 10.736, "b": 10.227, "c": 5.83, "beta": 102.32}, "sites": [["Tl", "4e", 0, 0.2034, 0.25], ["Ag", "4e", 0, 0.6053, 0.25], ["V", "8f", 0.2147, 0.0828, 0.7814], ["O", "8f", 0.1264, 0.4199, 0.1549], ["O", "8f", 0.1559, 0.0114, 0.0213], ["O", "8f", 0.1654, 0.2342, 0.7333]]}}, "values": {"formation_energy_eV_per_atom": -1.993, "energy_above_hull_meV_per_atom": 0, "cohesive_energy_eV_per_atom": 5.13, "band_gap_eV": 2.38, "gap_is_direct": false, "least_direct_gap_eV": 2.41, "density_g_per_cm3": 5.45, "volume_Å3_per_atom": 15.53, "magnetic_order": "none", "formation_energy_with_spin_orbit_eV_per_atom": -1.973, "band_gap_with_spin_orbit_eV": 2.35, "least_direct_gap_with_spin_orbit_eV": 2.37, "dimensions_of_bonding": 3, "is_polar": false, "nearest_neighbours_Å": {"V–O": 1.64, "Ag–O": 2.41, "Tl–O": 2.67}, "neighbours": {"Tl": "8 O at 2.67 to 3.15 Å [2 more O at 3.64 Å]", "Ag": "6 O (2 at 2.41, 2 at 2.43 and 2 at 2.46 Å) [AgO₆ octahedron, angles 81 to 107°]", "V": "4 O (1 at 1.64, 1 at 1.66 and 2 at 1.80 Å) [VO₄ tetrahedron]", "O1": "1 V at 1.66 Å, 2 Ag at 2.43 and 2.46 Å and 1 Tl at 2.67 Å", "O2": "2 V at 1.80 Å (139° apart) and 2 Tl at 3.05 and 3.15 Å", "O3": "1 V at 1.64 Å, 1 Ag at 2.41 Å (V–O–Ag 147°) and 1 Tl at 2.95 Å"}, "shortest_distances_of_other_pairs_Å": {"V–V": 3.36, "Tl–Ag": 3.44, "Ag–V": 3.61, "Ag–Ag": 3.63, "Tl–V": 3.67}, "lowest_mixture_of_other_formulas": [{"formula": "Tl3V5O14", "space_group": "P31m", "share_of_atoms": 0.733, "formation_energy_eV_per_atom": -2.242, "structure_is_from": "the Materials Project"}, {"formula": "Ag3VO4", "space_group": "C2/c", "share_of_atoms": 0.267, "formation_energy_eV_per_atom": -1.264, "structure_is_from": "the Materials Project"}], "energy_above_that_mixture_meV_per_atom": -12}, "measured": ["Measured at an unlisted temperature: a = 10.736 Å, b = 10.227 Å, c = 5.830 Å and β = 102.32° (Abriel, Materials Research Bulletin, 1986; COD 1509503). The relaxed volume is 0.7% smaller. In the measured cell, the relaxed fractional coordinates put every atom within 0.11 Å of its measured place.", "Measured: volume 15.63 Å³/atom (diffraction)."], "notes_on_the_results": {"notes": ["Through its 8 O, Tl shares edges with 2 Tl, 3 Ag and 4 V, and corners with 4 V. Through its 6 O, Ag shares edges with 3 Tl and 2 Ag, and corners with 6 V. Through its 4 O, V shares edges with 2 Tl, and corners with 2 Tl, 3 Ag and 2 V (V–O–V 139°).", "The relaxed crystal is itself among the listed phases, one from the Materials Project, and the Materials Project or the COD lists a sample in its space group.", "No moments survive from a start with parallel spins.", "The band gap is indirect, from the zone-boundary point k = (1, 0, 0) to a point near k = (0.55, 0, −0.23). The least direct gap lies at a point near k = (0.67, 0.02, −0.22). Here k is in the reciprocal axes of the conventional cell."]}, "run_times": {"relaxation_and_ground_state": ["Our DFT code, r²SCAN single point, 2 runs (20 atoms): 12 s (24 k-points) and 23 s (30 k-points, spin-polarised) on 4 vCPUs (AMD EPYC).", "Our DFT code, r²SCAN relaxation, 2 runs (20 atoms): 13 s (30 k-points, 10 steps) and 13 s (144 k-points, 2 steps) on 16 vCPUs (AMD EPYC).", "Our DFT code, r²SCAN single point with band energies, 2 runs (20 atoms, 36 k-points): 11 s (bands at 56 k-points) and 15 s (bands at 76 k-points) on 16 vCPUs (AMD EPYC).", "Our DFT code, r²SCAN single point with band energies (20 atoms, 36 k-points, bands at 15 k-points): 15 s on 4 vCPUs (AMD EPYC).", "Our DFT code, r²SCAN+SOC single point with band energies (20 atoms, 24 k-points, bands at 13 k-points): 14 s on 16 vCPUs (AMD EPYC).", "Together these used 21 vCPU-minutes."]}}